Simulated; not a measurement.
{"formula": "Ba7Ru4O15Cl2", "space_group": "R-3m", "property": "magnetocrystalline anisotropy and orbital moments", "method": {"name": "r²SCAN with spin–orbit coupling, by second variation with a local stand-in for r²SCAN's exchange–correlation kernel in the spins' response", "program": "dft", "known_error": "On 20 ferromagnetic metals in our tests, given their measured structures and orders, it had the measured easy direction for 15 and the anisotropy constant within a factor of two for 10, but another order can reverse its sign."}, "notes": ["These values belong to the calculated collinear order, which may well not be the real one, and another order would have others.", "The finest k-mesh has 800 points, with 269 empty bands and a smearing of 0.1 eV.", "The remaining notes are on the crystal's structure and ground state.", "Without a U, r²SCAN can turn an insulating oxide or halide with moments into a metal.", "r²SCAN can give a metal moments that are too large, or that the real one lacks, and can choose the wrong order."], "caution": "The crystal's structure or ground state is in some doubt; see the notes after the results.", "structure": {"cell": {"a": 5.807, "c": 51.894}, "sites": [["Ba", "3a", 0, 0, 0], ["Ba", "6c", 0, 0, 0.0833], ["Ba", "6c", 0, 0, 0.2064], ["Ba", "6c", 0, 0, 0.2866], ["Ru", "6c", 0, 0, 0.3539], ["Ru", "6c", 0, 0, 0.4061], ["O", "9e", 0.5, 0, 0], ["O", "18h", 0.1515, 0.8485, 0.6212], ["O", "18h", 0.1604, 0.8396, 0.4245], ["Cl", "6c", 0, 0, 0.1441]], "relaxed_in": "r²SCAN", "starting_structure": "a measured one from the Crystallography Open Database"}, "values": {"anisotropy_constant_MJ_per_m3": null}, "ground_state": {"method": "r²SCAN", "program": "dft", "energy_above_hull_meV_per_atom": 0, "magnetic_order": "ferrimagnetic", "kind_of_order_is_decided_in_this_method": false}, "notes_on_the_results": {"notes": ["None of the figures below is given as a value, since it is an oxide or a halide that comes out as a metal, which is often false and then spoils the anisotropy.", "Spin–orbit coupling is added to the collinear state by second variation. In r²SCAN the spin moments within atomic spheres are Ru1 −1.05, Ru2 1.40, O1 −0.25, O3 0.21 μB.", "The easy axis comes out as c. Spins at right angles to it, along a, cost 0.235 meV per magnetic atom more, so K = 0.298 MJ/m³, to within about 0.003 from the k-points and their smearing.", "Orbital moments within atomic spheres, in second variation, with the spins along c and then along a, and positive where parallel to the atom's spin: Ru1 0.027 and 0.015; Ru2 −0.020 and −0.018; O1 0.005 and 0.005; O3 0.005 and 0.004 μB.", "In the calculated order, spins are opposed in all of the Ru1–Ru2 pairs at 2.71 Å. An element's sites are numbered as they come in the structure. The real crystal's pattern can be another.", "The remaining notes are on the crystal's structure and ground state.", "The magnetic order is undecided, since the lowest states are too close to rank with confidence.", "The Ru ions lie on a symmetry axis and, by a rough count from the net moment, may have their d level partly filled, and no run started from a Jahn–Teller distortion that alternates from ion to ion. So r²SCAN could have missed a gap that needs such a distortion, or an order of the orbitals or charges.", "The ground state leaves out spin–orbit coupling, which is strong on Ru, and can change or remove the moments, and with them the order and any gap."]}, "run_times": {"this_property": ["r²SCAN single point with force-theorem magnetic anisotropy, 2 runs (28 atoms, 100 k-points, spin-polarised): 1.7 min and 5.7 min (800-point k-mesh for the non-self-consistent bands) on 16 vCPUs (AMD EPYC).", "pymatgen, Ewald sums of magnetic dipoles: 1 s on 4 vCPUs (Intel Xeon).", "Together these used 2.0 vCPU-hours."]}}